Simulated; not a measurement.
{"formula": "LaRhAl4", "space_group": "Pmma", "property": "orbital make-up of the electronic states", "method": {"name": "r²SCAN, with Löwdin's projections of the states", "program": "our DFT code", "known_error": "In our tests on 61 crystals, our DFT code and VASP agreed within 0.05 eV on a centre and 1 point on a share nine times in ten, but another choice of orbitals often changes a share by 10 to 60% of itself, and typically moves a centre by 0.1 eV, or by 0.3 for an early metal's d and 0.7 for a metal's p."}, "notes": ["Our DFT code projects the states on free atoms' orbitals, made orthogonal by Löwdin's method, and our own script averages over energy, so counts and shares are approximate.", "A shell's centre is the mean energy of the middle 80% of its filled states, over all its element's atoms, and its marks are the means around their 10% and 90% points. Its count includes its share of the bonds, so a formally empty shell has one too.", "Energies are from the Fermi level, and states are counted down to −12 eV, or −17 for La 5d and Al 3p. A shell may have gaps between its marks, so its centre is a mean and needn't be a level. Weight in a distant band can pull a mark far out, and the centre too.", "Densities of states are of both spins, and are converged to about 5%, except beside narrow peaks and in dips. Those at the Fermi level are averaged over about 0.1 eV, so beside a steep edge they take in its tail.", "The rest of the states lies in shells that aren't named, such as most elements' outer s, or in no orbital, as between the atoms. Most metals' empty p shells aren't projected on, so their neighbours' counts and shares take in part of that weight.", "The d shell of La is wide enough to take in part of the neighbours' states, so its weight in the filled states and at the Fermi level can be too high.", "The f shell of La is empty in the free atom, so its count is mixed in from other states, and its weight in the filled states and at the Fermi level depends much on the projection."], "values": {"filled_shells": {"La 5d": {"electrons_per_atom": 2.3, "centre_eV": -2.73, "lower_mark_eV": -6.0, "upper_mark_eV": -0.8}, "La 4f": {"electrons_per_atom": 0.2, "centre_eV": -1.83, "lower_mark_eV": -4.4, "upper_mark_eV": -0.4}, "Rh 4d": {"electrons_per_atom": 8.5, "centre_eV": -3.78, "lower_mark_eV": -5.5, "upper_mark_eV": -2.0}, "Al 3p": {"electrons_per_atom": 2.0, "centre_eV": -3.62, "lower_mark_eV": -7.6, "upper_mark_eV": -1.1}}, "states_at_the_fermi_level_per_eV_per_atom": 0.22, "mean_states_per_eV_per_atom_in_ranges_from_the_fermi_level": {"−1.5 to 0 eV": 0.31, "−0.3 to 0 eV": 0.13, "0 to 0.3 eV": 0.46, "0 to 1.5 eV": 0.6}, "shares_at_the_fermi_level_percent": {"La 5d": 40, "Al 3p": 32, "Rh 4d": 12, "La 4f": 4, "the rest": 12}, "states_at_the_fermi_level_per_eV_per_atom_of_its_element": {"La 5d": 0.53, "La 4f": 0.056, "Rh 4d": 0.15, "Al 3p": 0.1}}, "structure": {"cell": {"a": 7.777, "b": 4.168, "c": 7.077}, "sites": [["La", "2e", 0.25, 0, 0.3804], ["Rh", "2e", 0.25, 0, 0.8117], ["Al", "2a", 0, 0, 0], ["Al", "2f", 0.25, 0.5, 0.0444], ["Al", "4j", 0.0663, 0.5, 0.7058]], "relaxed_in": "r²SCAN", "starting_structure": "a calculated one from the Open Quantum Materials Database"}, "ground_state": {"method": "r²SCAN", "program": "our DFT code", "energy_above_hull_meV_per_atom": 22, "magnetic_order": "none"}, "notes_on_the_results": {"notes": ["Within 1.5 eV of the Fermi level the density of states, per eV and atom and averaged over about 0.1 eV, is highest (0.81) at the upper end of that range. Within 1.5 eV of the Fermi level it is lowest (0.11) at −0.25 eV."]}, "run_times": {"this_property": ["Our DFT code, r²SCAN single point with density of states (12 atoms, 225 k-points, 1,440-point k-mesh for the density of states): 22 s on 16 vCPUs (AMD EPYC)."]}}